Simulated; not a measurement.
{"formula": "CuNb2S4", "space_group": "P3m1", "property": "surface energy and work function", "of": {"face": "(0 0 0 1)", "terminations": ["S, with Nb at 1.51 Å and S at 3.07 Å beneath it as cut", "S, with Nb at 1.52 Å and S at 3.13 Å beneath it as cut"]}, "method": {"name": "r²SCAN+rVV10 on a slab", "program": "dft", "known_error": "In our r²SCAN tests, work functions were 0.2 eV too low on average and up to 0.7 (37 faces of 16 crystals), and five elements' mean surface energies within 21% of measurement; compounds' are untested."}, "notes": ["The surface stress is rough: in our test on one face of a metal, it went from 0.8 to 1.9 N/m with the mesh and the thickness.", "Layers, chains or molecules can stay where the learned potential left them, with forces under the limit, so the outer atoms' moves are unsure.", "The cut breaks no bond between nearest neighbours.", "The slab's two sides differ, so its energy and stress are their means, and any pair of numbers is in the order of the terminations.", "The slab is bare and stoichiometric. A learned potential (PET-OMat) chose its cut and starting positions, from which r²SCAN+rVV10 relaxed it, with its middle held. A reconstruction may have been missed, and no other thickness was tried."], "caution": "Some of these results are doubtful; see the notes after them.", "structure": {"cell": {"a": 3.367, "c": 12.651}, "sites": [["Cu", "1a", 0, 0, 0], ["Nb", "1a", 0, 0, 0.2254], ["Nb", "1b", "1/3", "2/3", 0.7044], ["S", "1a", 0, 0, 0.5852], ["S", "1a", 0, 0, 0.8277], ["S", "1b", "1/3", "2/3", 0.0985], ["S", "1b", "1/3", "2/3", 0.3455]], "relaxed_in": "r²SCAN+rVV10", "starting_structure": "a calculated one from the Materials Project", "slab": {"atoms": 7, "thickness_A": 12.7, "surface_cell": {"a": 3.37, "b": 3.37, "gamma": 120.0}}}, "values": {"mean_surface_energy_J_per_m2": 0.2, "cleavage_energy_meV_per_A2": 24.6, "work_function_eV": [6.01, 6.12], "mean_tensile_surface_stress_averaged_over_directions_N_per_m": -0.1, "outer_atoms_move_out_from_slab_middle_A": [{"S": 0.0}, {"S": 0.0}]}, "ground_state": {"method": "r²SCAN+rVV10", "program": "dft", "energy_above_hull_meV_per_atom": 33, "magnetic_order": "ferromagnetic", "kind_of_order_is_decided_in_this_method": false}, "notes_on_the_results": {"notes": ["The slab loses the crystal's weak moments, of up to 0.08 μB, so its energy is counted from the crystal without them. A run can lose moments even where they would lower its energy, so a slab with moments may be lower.", "The remaining notes are on the crystal's structure and ground state.", "The crystal lies 33 meV per atom above another structure of this formula, one from our own calculations in space group Cm.", "The magnetic order is undecided, since the lowest states are too close to rank with confidence. DFT often gives a metal weak moments that the real one lacks, so this one's may not be real."]}, "run_times": {"this_property": ["The learned potential PET-OMat, first guess at the structure, which DFT may not use (7 atoms): 13 s on 4 vCPUs (Intel Xeon).", "The learned potential PET-OMat, screening and relaxations of candidate slabs (at most 96 atoms, 14 faces): 2.7 min on 16 vCPUs (Intel Xeon).", "r²SCAN+rVV10 relaxation in a fixed cell, 2 runs (7 atoms, 121 k-points, spin-polarised, cell with vacuum, 3 steps): 21 to 25 s each on 4 vCPUs (Intel Xeon).", "r²SCAN+rVV10 single point, 2 runs (7 atoms): 14 s (289 k-points, cell with vacuum) and 29 s (1,734 k-points) on 4 vCPUs (Intel Xeon 6975P-C).", "r²SCAN+rVV10 single point (7 atoms, 1,734 k-points, spin-polarised): 4 s on one H100 GPU.", "r²SCAN+rVV10 single point (7 atoms, 1,734 k-points, spin-polarised): 17 s on 16 vCPUs (Intel Xeon).", "Together these used 55 vCPU-minutes and 4 s of an H100."]}}